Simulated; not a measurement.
{"formula": "CaLaCuAg", "space_group": "F-43m", "property": "optical response and colour of a metal", "method": {"name": "r²SCAN", "program": "dft", "known_error": "In our tests on 21 metals, its reflectance near 633 nm missed the measured one by 4 percentage points in the median, but by 19 to 28 in copper, TiN and AuAl₂, and in an earlier test by 38 in VN."}, "notes": ["The spectrum is that of independent particles, without local fields or spin–orbit coupling. The free electrons' damping isn't calculated, but taken as 0.1 eV. The transitions between bands are smeared by 0.1 eV, and their lifetimes, which would smooth peaks and dips, are left out.", "A reflectance is a flat surface's at normal incidence, and the colour is that of its mirror reflection in daylight. They and ε are means over polarisations. The film is free-standing and has that mean ε, and the sunlight is AM1.5G. The sphere is far smaller than the wavelength, and a value for a range is a mean over photon energy. The dip is the lowest clear local minimum from 390 to 750 nm, and its place is only rough.", "r²SCAN puts the filled d bands of Cu and Ag too high, so any transitions from them begin too low, in a true metal by some tenths of an eV. r²SCAN misplaces the f levels of La, so the transitions from or to them are unreliable.", "The lowest plasmon is taken as the first energy at which ε₁ rises through zero with an ε₂ under 2, or under 5 if that zero is sharp. The strongest peak of energy loss can lie far higher. Over 8 eV ε₁ often grazes zero, so the plasmon can be many eV wide, and another zero could have counted. Its energy hasn't been tested against measurement."], "values": {"unscreened_plasma_energy_of_free_electrons_eV": 4.37, "lowest_plasmon_eV": 10.82, "interband_onset_eV": null, "reflectance_percent": {"450 nm": 40, "550 nm": 49, "633 nm": 36, "650 nm": 40}, "permittivity_at_633_nm": {"ε1": 0.31, "ε2": 7.3}, "dip_in_reflectance": {"wavelength_nm": 620, "reflectance_percent": 35}, "interband_ε2": {"0.5 eV": 58, "0.75 eV": 48, "1 eV": 21, "1.25 eV": 11, "1.5 eV": 8.5, "2 eV": 7.5, "3 eV": 7.3, "5 eV": 7.7}, "colour_CIELAB": {"L*": 73, "a*": -15, "b*": 4, "C*": 15}, "sunlight_absorbed_by_an_opaque_piece_percent": 42, "daylight_through_a_10_nm_film_percent": 37, "absorption_of_a_small_sphere_in_water_um2_per_um3": {"400 to 700 nm": 28, "700 to 1350 nm": 10}, "mean_interband_ε2_from_800_to_2500_nm": 28}, "structure": {"cell": {"a": 7.346}, "sites": [["Ca", "4a", 0, 0, 0], ["La", "4b", 0.5, 0.5, 0.5], ["Cu", "4c", 0.25, 0.25, 0.25], ["Ag", "4d", 0.75, 0.75, 0.75]], "relaxed_in": "r²SCAN", "starting_structure": "a calculated one from the Alexandria database"}, "ground_state": {"method": "r²SCAN", "program": "dft", "energy_above_hull_meV_per_atom": 52, "magnetic_order": "none"}, "notes_on_the_results": {"notes": ["The mean ε₁ first rises through zero at 1.95 eV, but with an ε₂ of 7.3 that is too damped to count as a plasmon. The lowest zero that is sharp, or has little loss, is the plasmon at 10.82 eV.", "Up to 8 eV, the mean ε₂ of the transitions between bands has local peaks of 14 at 2.2 eV, 8.6 at 4.8 eV and 3.9 at 7.1 eV. It is already over 1 at 0.3 eV, the lowest energy that is looked at, so no onset is given. A clear window, in which it stays under 1 just above the plasmon, is looked for only where the plasmon lies under 5 eV.", "Between 0.5 and 5 eV, a small sphere of it in water absorbs with its most prominent peak at 3.80 eV, where its cross-section for each volume is 55 μm² per μm³ and ε is −0.14 + 5.3i. By 5 eV that cross-section has risen further, to 66. The sphere's plasmon needs ε₁ near −3.5 and a small ε₂."]}, "run_times": {"this_property": ["r²SCAN single point with independent-particle optics (4 atoms, 9×9×9 k-mesh, 76 bands, k·p interpolation between the k-points): 45 s on 4 vCPUs (Intel Xeon)."]}}